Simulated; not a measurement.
{"formula": "La8CuAg2", "space_group": "C2/m", "property": "relaxed structure and formation energy", "method": {"name": "r²SCAN", "program": "dft", "known_error": "On alloys and other crystals with few anions or none in our tests, it missed measured formation enthalpies by 0.05 eV per atom and volumes by 1.5% on average. Its competing phases and elements may have used any of our builds. Put on one zero, their energies agreed within 0.13 meV per atom in nine of ten, but about one magnetic run in fifty ended in another state."}, "notes": ["A learned potential took the relaxation's first steps, and DFT finished it. No distortion of lower symmetry was looked for, except any that an order of spins or orbitals brings, so the crystal may be unstable against one.", "The hull is built from a list of measured and predicted phases of these elements, in the same method. Most of those were relaxed by a learned potential and then loosely by DFT, which in a few left the potential's cell as it was.", "In our tests the cohesive energies of 22 transition metals missed by 0.4 eV per atom on average, and a compound carries its elements' errors in proportion.", "The states at the Fermi level are averaged over about 0.1 eV.", "A label such as La1 counts that element's sites, in the structure's order.", "The formation energy is relative to double hcp La, fcc Cu and fcc Ag.", "Our list of phases has no other structure of this formula, so none was compared."], "values": {"formation_energy_eV_per_atom": -0.119, "energy_above_hull_meV_per_atom": 12, "cohesive_energy_eV_per_atom": 3.85, "band_gap_eV": 0.0, "states_at_fermi_level_per_eV_per_atom": 0.91, "unenhanced_sommerfeld_coefficient_mJ_per_K2_per_mol_of_atoms": 2.16, "density_g_per_cm3": 6.79, "volume_Å3_per_atom": 30.9, "magnetic_order": "none", "dimensions_of_bonding": 3, "is_polar": false, "nearest_neighbours_Å": {"La–Ag": 3.04, "La–Cu": 3.11}, "neighbours": {"La1": "1 Cu at 3.11 Å, 2 Ag at 3.36 Å and 10 La at 3.47 to 4.07 Å", "La2": "3 Ag (1 at 3.04 and 2 at 3.34 Å), 1 Cu at 3.16 Å and 7 La at 3.41 to 3.98 Å", "La3": "3 Ag (1 at 3.13 and 2 at 3.74 Å) and 9 La at 3.41 to 4.01 Å", "La4": "1 Ag at 3.06 Å, 2 Cu at 3.13 Å and 10 La at 3.24 to 4.18 Å", "Cu": "8 La (2 at 3.11, 4 at 3.13 and 2 at 3.16 Å) [cube]", "Ag": "9 La at 3.04 to 3.74 Å"}, "energy_above_that_mixture_meV_per_atom": 12}, "structure": {"cell": {"a": 19.062, "b": 5.363, "c": 7.071, "beta": 109.89}, "sites": [["La", "4i", 0.0874, 0, 0.4596], ["La", "4i", 0.1666, 0, 0.0087], ["La", "4i", 0.2978, 0, 0.6744], ["La", "4i", 0.4811, 0, 0.2071], ["Cu", "2a", 0, 0, 0], ["Ag", "4i", 0.3302, 0, 0.2697]], "relaxed_in": "r²SCAN", "before_relaxation": {"source": "a calculated one from the Alexandria database", "space_group": "C2/m", "cell": {"a": 19.02, "b": 5.373, "c": 7.087, "beta": 109.33}, "sites": [["La", "4i", 0.0882, 0, 0.4599], ["La", "4i", 0.1655, 0, 0.0037], ["La", "4i", 0.2984, 0, 0.6787], ["La", "4i", 0.4817, 0, 0.2113], ["Cu", "2a", 0, 0, 0], ["Ag", "4i", 0.329, 0, 0.2714]]}}, "notes_on_the_results": {"notes": ["No lower state came from starting with parallel or opposed spins."]}, "run_times": {"relaxation_and_ground_state": ["The learned potential PET-MAD, first guess at the structure, which DFT may not use (11 atoms): 11 s on 4 vCPUs (AMD EPYC).", "r²SCAN single point, 2 runs (11 atoms): 21 s (120 k-points, light settings) and 37 s (36 k-points, spin-polarised) on 4 vCPUs (AMD EPYC).", "r²SCAN single point, 22 runs (11 atoms): from 13 s to 29 s (both of those: 120 k-points, spin-polarised, light settings) on 16 vCPUs (AMD EPYC), summing to 7.2 min.", "r²SCAN relaxation (11 atoms, 144 k-points, 8 steps): 31 s on 16 vCPUs (AMD EPYC).", "r²SCAN single point with band energies (11 atoms, 144 k-points, bands at 204 k-points): 37 s on 16 vCPUs (AMD EPYC).", "Together these used 2.3 vCPU-hours."]}}